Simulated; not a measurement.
{"series": "Ions by the loss of F from MoF₃₋ₙClₙ, in the gas", "what_changes": "the number of F ligands that Cl replaces, n", "about": "These values are gathered from the members' own records, and the series may have further members that aren't given here. A pair of members is compared in the methods that have both. The methods disagree on it if two put it in opposite orders, each by more than any stated margin, and it's otherwise too close to tell if one is within that margin. Signs are counted likewise. A percentage is null where the mean size is within the margin. Agreement between methods doesn't show that they're right.", "quantities": [{"quantity": "the threshold at 0 K of dissociative attachment, with the electron on what is lost, in eV", "methods_and_checks": ["A threshold is the least energy that an electron has to bring for the parts at rest, with no barrier or resonance calculated, and a negative one means that the step gives out energy. Single points in PySCF, in a triple-zeta basis with diffuse functions (quadruple zeta for CCSD(T)), on ωB97X-D3(BJ) structures, with a shared spin–orbit shift and, unless the value is vertical, zero-point energy. A member may never have been made. Each ion has the lowest form that any start reached. Other isomers weren't searched for, and may lie lower. Thresholds of attachment aren't checked against measurements."], "members": [{"member": "e⁻ + MoF3 → MoF2 + F⁻", "ωB97M-V": 2.11, "PBE0-D3(BJ)": 2.11, "r²SCAN-D4": 2.19, "B2GP-PLYP-D3(BJ)": 2.07, "CCSD(T)": 2.07}, {"member": "e⁻ + MoF2Cl → MoFCl + F⁻", "ωB97M-V": 2.0, "PBE0-D3(BJ)": 2.01, "r²SCAN-D4": 2.1, "B2GP-PLYP-D3(BJ)": 1.97, "CCSD(T)": 1.97}, {"member": "e⁻ + MoFCl2 → MoCl2 + F⁻", "ωB97M-V": 1.88, "PBE0-D3(BJ)": 1.89, "r²SCAN-D4": 2.01, "B2GP-PLYP-D3(BJ)": 1.87, "CCSD(T)": 1.86}], "agreement": {"margin": 0.05, "all methods": {"on_each_member's_sign": {"agree": 3, "disagree": 0}, "on_each_pair's_order": {"agree": 3, "disagree": 0}}, "PBE0-D3(BJ) against ωB97M-V": {"on_each_member's_sign": {"agree": 3, "disagree": 0}, "on_each_pair's_order": {"agree": 3, "disagree": 0}, "mean_difference": 0.00667, "mean_absolute_difference_as_percent_of_the_mean_size": 0.3, "mean_absolute_difference_in_changes_between_members_as_percent_of_their_mean_size": 4.3}, "r²SCAN-D4 against ωB97M-V": {"on_each_member's_sign": {"agree": 3, "disagree": 0}, "on_each_pair's_order": {"agree": 3, "disagree": 0}, "mean_difference": 0.103, "mean_absolute_difference_as_percent_of_the_mean_size": 5.2, "mean_absolute_difference_in_changes_between_members_as_percent_of_their_mean_size": 21.7}, "B2GP-PLYP-D3(BJ) against ωB97M-V": {"on_each_member's_sign": {"agree": 3, "disagree": 0}, "on_each_pair's_order": {"agree": 3, "disagree": 0}, "mean_difference": -0.0267, "mean_absolute_difference_as_percent_of_the_mean_size": 1.3, "mean_absolute_difference_in_changes_between_members_as_percent_of_their_mean_size": 13.0}, "CCSD(T) against ωB97M-V": {"on_each_member's_sign": {"agree": 3, "disagree": 0}, "on_each_pair's_order": {"agree": 3, "disagree": 0}, "mean_difference": -0.03, "mean_absolute_difference_as_percent_of_the_mean_size": 1.5, "mean_absolute_difference_in_changes_between_members_as_percent_of_their_mean_size": 8.7}}}, {"quantity": "the threshold at 0 K of dissociative ionisation, in eV", "methods_and_checks": ["A threshold is the least energy that an electron has to bring for the parts at rest, with no barrier or resonance calculated, and a negative one means that the step gives out energy. Single points in PySCF, in a triple-zeta basis with diffuse functions (quadruple zeta for CCSD(T)), on ωB97X-D3(BJ) structures, with a shared spin–orbit shift and, unless the value is vertical, zero-point energy. A member may never have been made. Each ion has the lowest form that any start reached. Other isomers weren't searched for, and may lie lower. The check that follows covers only the members that are marked as within it. On 16 measured thresholds of dissociative ionisation (of halomethanes, three hydrides and three carbonyls), ωB97M-V is off by a mean of 0.25 eV (2.1%), which passes the limit of 3% that was set beforehand, as do its trends."], "members": [{"member": "e⁻ + MoF3 → MoF2⁺ + F + 2 e⁻", "ωB97M-V": 14.12, "PBE0-D3(BJ)": 14.11, "r²SCAN-D4": 14.36, "B2GP-PLYP-D3(BJ)": 14.18, "CCSD(T)": 14.26}, {"member": "e⁻ + MoF2Cl → MoFCl⁺ + F + 2 e⁻", "ωB97M-V": 14.08, "PBE0-D3(BJ)": 13.97, "r²SCAN-D4": 14.03, "B2GP-PLYP-D3(BJ)": 14.0, "CCSD(T)": 14.03}, {"member": "e⁻ + MoFCl2 → MoCl2⁺ + F + 2 e⁻", "ωB97M-V": 13.91, "PBE0-D3(BJ)": 13.75, "r²SCAN-D4": 13.82, "B2GP-PLYP-D3(BJ)": 13.78, "CCSD(T)": 13.83}], "agreement": {"margin": 0.05, "all methods": {"on_each_member's_sign": {"agree": 3, "disagree": 0}, "on_each_pair's_order": {"agree": 2, "disagree": 0, "too_close_to_tell": 1}}, "PBE0-D3(BJ) against ωB97M-V": {"on_each_member's_sign": {"agree": 3, "disagree": 0}, "on_each_pair's_order": {"agree": 2, "disagree": 0, "too_close_to_tell": 1}, "mean_difference": -0.0933, "mean_absolute_difference_as_percent_of_the_mean_size": 0.7, "mean_absolute_difference_in_changes_between_members_as_percent_of_their_mean_size": 71.4}, "r²SCAN-D4 against ωB97M-V": {"on_each_member's_sign": {"agree": 3, "disagree": 0}, "on_each_pair's_order": {"agree": 2, "disagree": 0, "too_close_to_tell": 1}, "mean_difference": 0.0333, "mean_absolute_difference_as_percent_of_the_mean_size": 0.9, "mean_absolute_difference_in_changes_between_members_as_percent_of_their_mean_size": 157.1}, "B2GP-PLYP-D3(BJ) against ωB97M-V": {"on_each_member's_sign": {"agree": 3, "disagree": 0}, "on_each_pair's_order": {"agree": 2, "disagree": 0, "too_close_to_tell": 1}, "mean_difference": -0.05, "mean_absolute_difference_as_percent_of_the_mean_size": 0.6, "mean_absolute_difference_in_changes_between_members_as_percent_of_their_mean_size": 90.5}, "CCSD(T) against ωB97M-V": {"on_each_member's_sign": {"agree": 3, "disagree": 0}, "on_each_pair's_order": {"agree": 2, "disagree": 0, "too_close_to_tell": 1}, "mean_difference": 0.00333, "mean_absolute_difference_as_percent_of_the_mean_size": 0.6, "mean_absolute_difference_in_changes_between_members_as_percent_of_their_mean_size": 104.8}}}, {"quantity": "the threshold at 0 K of dissociative attachment, with the electron on what remains, in eV", "methods_and_checks": ["A threshold is the least energy that an electron has to bring for the parts at rest, with no barrier or resonance calculated, and a negative one means that the step gives out energy. Single points in PySCF, in a triple-zeta basis with diffuse functions (quadruple zeta for CCSD(T)), on ωB97X-D3(BJ) structures, with a shared spin–orbit shift and, unless the value is vertical, zero-point energy. A member may never have been made. Each ion has the lowest form that any start reached. Other isomers weren't searched for, and may lie lower. Thresholds of attachment aren't checked against measurements."], "members": [{"member": "e⁻ + MoF3 → MoF2⁻ + F", "note": "The quartet of MoF2⁻ lies too close to its sextet to be sure of its spin.", "ωB97M-V": 4.16, "PBE0-D3(BJ)": 3.94, "r²SCAN-D4": 4.14, "B2GP-PLYP-D3(BJ)": 4.07, "CCSD(T)": 3.99}, {"member": "e⁻ + MoF2Cl → MoFCl⁻ + F", "ωB97M-V": 3.49, "PBE0-D3(BJ)": 3.32, "r²SCAN-D4": 3.52, "B2GP-PLYP-D3(BJ)": 3.44, "CCSD(T)": 3.35}, {"member": "e⁻ + MoFCl2 → MoCl2⁻ + F", "ωB97M-V": 2.86, "PBE0-D3(BJ)": 2.74, "r²SCAN-D4": 2.96, "B2GP-PLYP-D3(BJ)": 2.86, "CCSD(T)": 2.76}], "agreement": {"margin": 0.05, "all methods": {"on_each_member's_sign": {"agree": 3, "disagree": 0}, "on_each_pair's_order": {"agree": 3, "disagree": 0}}, "PBE0-D3(BJ) against ωB97M-V": {"on_each_member's_sign": {"agree": 3, "disagree": 0}, "on_each_pair's_order": {"agree": 3, "disagree": 0}, "mean_difference": -0.17, "mean_absolute_difference_as_percent_of_the_mean_size": 4.9, "mean_absolute_difference_in_changes_between_members_as_percent_of_their_mean_size": 7.7}, "r²SCAN-D4 against ωB97M-V": {"on_each_member's_sign": {"agree": 3, "disagree": 0}, "on_each_pair's_order": {"agree": 3, "disagree": 0}, "mean_difference": 0.0367, "mean_absolute_difference_as_percent_of_the_mean_size": 1.4, "mean_absolute_difference_in_changes_between_members_as_percent_of_their_mean_size": 9.2}, "B2GP-PLYP-D3(BJ) against ωB97M-V": {"on_each_member's_sign": {"agree": 3, "disagree": 0}, "on_each_pair's_order": {"agree": 3, "disagree": 0}, "mean_difference": -0.0467, "mean_absolute_difference_as_percent_of_the_mean_size": 1.3, "mean_absolute_difference_in_changes_between_members_as_percent_of_their_mean_size": 6.9}, "CCSD(T) against ωB97M-V": {"on_each_member's_sign": {"agree": 3, "disagree": 0}, "on_each_pair's_order": {"agree": 3, "disagree": 0}, "mean_difference": -0.137, "mean_absolute_difference_as_percent_of_the_mean_size": 3.9, "mean_absolute_difference_in_changes_between_members_as_percent_of_their_mean_size": 5.4}}}]}